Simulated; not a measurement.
{"formula": "NdIrH6", "space_group": "R-3m", "property": "band gap", "method": {"name": "HSE06, without phonons or spin–orbit coupling, but for the values that name the coupling", "program": "our DFT code", "known_error": "In our tests on nine compounds of Pd, Pt or Ir without moments, none an oxide, fluoride or chloride, HSE06 missed the measured gap by 0.3 eV on average, either way."}, "notes": ["If this gap lies between the filled and the empty d levels of Ir, excitations within that shell can absorb light far below it.", "HSE06's band edges were sought on its k-mesh, at points where the ground state's bands lie at or near their edges, and where its own levels pointed to a narrower gap. So a place that symmetry doesn't fix is usually taken from those bands, and is only rough.", "Real 4f levels can lie within the gap, and absorb light below it.", "Coordinates of k are in the reciprocal axes of the conventional cell.", "The remaining notes are on the crystal's structure and ground state.", "Nd is calculated as trivalent, with its 4f electrons held in the core, so their moment and levels are left out. Its PAW file is pslibrary's, regenerated with an added f projector that was set by agreement with VASP.", "The ground state's values with spin–orbit coupling are our DFT code's without it, plus the changes that VASP finds in r²SCAN, since our DFT code can't add it with our PAW files that hold 4f electrons in the core."], "caution": "The crystal's structure or ground state is in some doubt; see the notes after the results.", "values": {"band_gap_eV": 3.12, "gap_type": "indirect", "valence_top_at": "Γ", "conduction_bottom_at": "zone-boundary point k = (0, 0.5, 1)", "least_direct_gap_eV": 3.94, "least_direct_gap_at": "near k = (0, 0.31, 0.56)", "band_gap_with_spin_orbit_eV": 2.81, "least_direct_gap_with_spin_orbit_eV": 3.69}, "structure": {"cell": {"a": 4.585, "c": 11.847}, "sites": [["Nd", "3a", 0, 0, 0], ["Ir", "3b", 0, 0, 0.5], ["H", "18h", 0.1596, 0.8404, 0.2431]], "relaxed_in": "r²SCAN", "starting_structure": "a calculated one from the Alexandria database"}, "ground_state": {"method": "r²SCAN", "program": "our DFT code", "energy_above_hull_meV_per_atom": 0, "band_gap_eV": 2.62, "band_gap_with_spin_orbit_eV": 2.31, "magnetic_order_without_4f_moments": "none"}, "notes_on_the_results": {"notes": ["The gap with spin–orbit coupling is HSE06's, less the 0.31 eV that the coupling takes from the gap in VASP's r²SCAN on this structure. That is only an estimate, and may be too wide, since VASP's band edges weren't searched for. The least direct gap with it is estimated in the same way. The coupling can't be added in our DFT code, since our PAW files with 4f electrons in the core are only scalar-relativistic.", "The remaining notes are on the crystal's structure and ground state.", "The ground state's band edges weren't searched for again with spin–orbit coupling, so its gap with that may be too wide."]}, "run_times": {"this_property": ["Our DFT code, HSE06 single point with band energies (8 atoms, 5×5×5 k-mesh, bands at 5 k-points): 30 s on 16 vCPUs (Intel Xeon)."]}}